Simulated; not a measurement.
{"formula": "MgAg2In2", "space_group": "Pmmn", "property": "plasma frequency and Fermi velocity", "method": {"name": "r²SCAN", "program": "The DFT code and BoltzTraP2 26.3.1", "known_error": "In our tests on 28 metals, its plasma frequencies missed the measured ones by 13% in the median and were mostly too high, most of all in the magnets Fe and FeSn, at 1.7 and 2.6 times the measured."}, "notes": ["BoltzTraP2 interpolated the bands from 1105 irreducible k-points. The sums over the Fermi surface are at 300 K, without spin–orbit coupling. The plasma frequency is Drude's, unscreened. All electrons are taken to have one mean free path λ, which isn't calculated. Correlations that make electrons heavier are left out."], "values": {"plasma_frequency_eV": 6.71, "rms_fermi_velocity_1e5_m_per_s": 11.8, "resistivity_times_mean_free_path_1e-16_ohm_m2": 13.4, "lowest_plasma_frequency_eV": 5.39, "highest_plasma_frequency_eV": 7.51, "resistivity_times_mean_free_path_along_best_axis_1e-16_ohm_m2": 10.9, "resistivity_times_mean_free_path_along_worst_axis_1e-16_ohm_m2": 20.1}, "structure": {"origin_choice": 2, "cell": {"a": 4.691, "b": 4.686, "c": 9.747}, "sites": [["Mg", "2a", 0.25, 0.25, 0.1744], ["Ag", "2b", 0.25, 0.75, 0.002], ["Ag", "2b", 0.25, 0.75, 0.3332], ["In", "2a", 0.25, 0.25, 0.5003], ["In", "2a", 0.25, 0.25, 0.8255]], "relaxed_in": "r²SCAN", "starting_structure": "a calculated one from the Alexandria database"}, "ground_state": {"method": "r²SCAN", "program": "dft", "energy_above_hull_meV_per_atom": 1, "magnetic_order": "none"}, "notes_on_the_results": {"notes": ["The plasma frequency is 7.51 eV along a, 7.06 along b and 5.39 along c, with a root mean square of 6.71. On their own k-mesh, these sums have 0.26 states per eV and atom at the Fermi level.", "The resistivity times λ is 10.9 × 10⁻¹⁶ Ω m² along a, 12.2 along b and 20.1 along c, with a harmonic mean of 13.4."]}, "run_times": {"this_property": ["r²SCAN single point with band energies, 7 runs (10 atoms, 196 k-points): from 9 s (bands at 75 k-points) to 27 s (bands at 320 k-points) on 16 vCPUs (AMD EPYC), summing to 2.2 min.", "BoltzTraP2, band interpolation and Boltzmann transport, 4 runs (10 atoms, 6 bands): from 10 s (180 irreducible k-points) to 14 s (75 irreducible k-points) on 4 vCPUs (AMD EPYC), summing to 49 s.", "Together these used 39 vCPU-minutes."]}}